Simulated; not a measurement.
{"formula": "ZrPd6Te", "space_group": "P4/mmm", "property": "plasma frequency and Fermi velocity", "method": {"name": "r²SCAN", "program": "The DFT code and BoltzTraP2 26.3.1", "known_error": "In our tests on 28 metals, its plasma frequencies missed the measured ones by 13% in the median and were mostly too high, most of all in the magnets Fe and FeSn, at 1.7 and 2.6 times the measured."}, "notes": ["BoltzTraP2 interpolated the bands from 369 irreducible k-points. The sums over the Fermi surface are at 300 K, without spin–orbit coupling. The plasma frequency is Drude's, unscreened. All electrons are taken to have one mean free path λ, which isn't calculated. Correlations that make electrons heavier are left out."], "structure": {"cell": {"a": 4.018, "c": 8.151}, "sites": [["Zr", "1a", 0, 0, 0], ["Pd", "1c", 0.5, 0.5, 0], ["Pd", "1d", 0.5, 0.5, 0.5], ["Pd", "4i", 0, 0.5, 0.2386], ["Te", "1b", 0, 0, 0.5]], "relaxed_in": "r²SCAN", "starting_structure": "a calculated one from the Alexandria database"}, "values": {"plasma_frequency_eV": 3.66, "rms_fermi_velocity_1e5_m_per_s": 4.0, "resistivity_times_mean_free_path_1e-16_ohm_m2": 16.4, "lowest_plasma_frequency_eV": 3.28, "highest_plasma_frequency_eV": 3.84, "resistivity_times_mean_free_path_along_best_axis_1e-16_ohm_m2": 15.1, "resistivity_times_mean_free_path_along_worst_axis_1e-16_ohm_m2": 20.0}, "ground_state": {"method": "r²SCAN", "program": "dft", "energy_above_hull_meV_per_atom": 57, "magnetic_order": "none"}, "notes_on_the_results": {"notes": ["The plasma frequency is 3.84 eV in the ab plane and 3.28 along c, with a root mean square of 3.66. On their own k-mesh, these sums have 0.53 states per eV and atom at the Fermi level.", "The resistivity times λ is 15.1 × 10⁻¹⁶ Ω m² in the ab plane and 20.0 along c, with a harmonic mean of 16.4."]}, "run_times": {"this_property": ["r²SCAN single point with band energies, 2 runs (8 atoms, 384 k-points): 18 s (bands at 65 k-points) and 47 s (bands at 160 k-points) on 4 vCPUs (AMD EPYC).", "r²SCAN single point with band energies, 3 runs (8 atoms, 384 k-points): from 9 s (bands at 369 k-points) to 12 s (bands at 320 k-points) on 16 vCPUs (AMD EPYC), summing to 31 s.", "BoltzTraP2, band interpolation and Boltzmann transport, 3 runs (8 atoms, 6 bands): from 5 s (65 irreducible k-points) to 6 s (369 irreducible k-points) on 4 vCPUs (AMD EPYC), summing to 16 s.", "Together these used 14 vCPU-minutes."]}}